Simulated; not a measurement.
{"formula": "PbO2", "space_group": "P2_1/m", "property": "relaxed structure and formation energy", "method": {"name": "r²SCAN+rVV10", "program": "dft", "known_error": "On layered crystals in our tests, it missed measured formation enthalpies by 0.08 eV per atom and volumes by 1.9% on average. Its competing phases and elements may have used any of our builds. Put on one zero, their energies agreed within 0.13 meV per atom in nine of ten, but about one magnetic run in fifty ended in another state."}, "notes": ["The values with spin–orbit coupling rest on a further run, with no atom moved and the spins started along c. All the others leave it out. In our tests on four compounds of Pb, formation energies lay 0.12 eV per atom below measured enthalpies on average without the coupling, and 0.03 below with it.", "The hull is built from a list of measured and predicted phases of these elements, in the same method. Most of those were relaxed by a learned potential and then loosely by DFT, which in a few left the potential's cell as it was.", "Without spin–orbit coupling, which lowers free atoms of Tl, Pb, Bi and Po, the cohesive energy is too high.", "A label such as Pb1 counts that element's sites, in the structure's order.", "The formation energy is relative to fcc Pb and O₂ molecules.", "Where the moments lie on non-metals, the gap in r²SCAN+rVV10 can be far narrower than a hybrid functional's.", "r²SCAN+rVV10 can choose the wrong magnetic order, or give one to a crystal that really has none."], "structure": {"cell": {"a": 7.422, "b": 5.659, "c": 7.804, "beta": 112.05}, "sites": [["Pb", "2e", 0.1328, 0.25, 0.0331], ["Pb", "2e", 0.6525, 0.25, 0.15], ["Pb", "2e", 0.6878, 0.25, 0.6828], ["O", "2e", 0.066, 0.25, 0.5204], ["O", "2e", 0.2319, 0.25, 0.631], ["O", "4f", 0.0443, 0.5117, 0.1909], ["O", "4f", 0.3738, 0.0005, 0.0993]], "relaxed_in": "r²SCAN+rVV10", "before_relaxation": {"source": "a calculated one from the Alexandria database", "space_group": "P2_1/m", "cell": {"a": 7.539, "b": 5.766, "c": 9.154, "beta": 109.35}, "sites": [["Pb", "2e", 0.1307, 0.25, 0.0295], ["Pb", "2e", 0.6443, 0.25, 0.1258], ["Pb", "2e", 0.7077, 0.25, 0.7314], ["O", "2e", 0.0917, 0.25, 0.495], ["O", "2e", 0.2241, 0.25, 0.6188], ["O", "4f", 0.0326, 0.5122, 0.1626], ["O", "4f", 0.3696, 0.0016, 0.0857]]}}, "values": {"formation_energy_eV_per_atom": -0.882, "energy_above_hull_meV_per_atom": 147, "cohesive_energy_eV_per_atom": 3.82, "band_gap_eV": 1.29, "gap_is_direct": false, "least_direct_gap_eV": 1.35, "density_g_per_cm3": 7.85, "volume_Å3_per_atom": 16.88, "magnetic_order": "antiferromagnetic", "kind_of_order_is_decided_in_this_method": true, "net_moment_μB_per_formula_unit": 0.0, "formation_energy_with_spin_orbit_eV_per_atom": -0.799, "band_gap_with_spin_orbit_eV": 1.33, "dimensions_of_bonding": 2, "is_polar": false, "nearest_neighbours_Å": {"O–O": 1.21, "Pb–O": 2.18}, "neighbours": {"Pb1": "6 O (4 at 2.18 and 2 at 2.21 Å) [PbO₆ trigonal prism]", "Pb2": "4 O (2 at 2.36 and 2 at 2.41 Å) [PbO₄, all to one side, with angles of 72, 73, 74 and 115°]", "Pb3": "4 O (2 at 2.30 and 2 at 2.39 Å) [PbO₄, all to one side, with angles of 72, 73 and 114°]", "O1 and O2": "1 O at 1.21 Å", "O3": "3 Pb (1 at 2.18, 1 at 2.21 and 1 at 2.30 Å)", "O4": "4 Pb at 2.18 to 2.41 Å"}, "shortest_distances_of_other_pairs_Å": {"Pb–Pb": 3.38}, "lowest_mixture_of_other_formulas": [{"formula": "Pb2O3", "space_group": "P2_1/c", "share_of_atoms": 0.833, "formation_energy_eV_per_atom": -1.153, "structure_is_from": "the Materials Project"}, {"formula": "O2", "space_group": "C2/m", "share_of_atoms": 0.167, "formation_energy_eV_per_atom": -0.068, "structure_is_from": "the Materials Project"}], "energy_above_that_mixture_meV_per_atom": 91}, "measured": ["Measured on PbO2 (P42/mnm): cohesive energy 970.7 kJ/mol, or 3.354 eV per atom (298.15 K, atomisation enthalpy at 298 K).", "Measured on PbO2 (P42/mnm): cohesive energy 970.7 kJ/mol (298.15 K, atomisation enthalpy at 298 K).", "Measured on PbO2 (P42/mnm): cohesive energy 3.34 eV per atom (heats of formation).", "Measured on PbO2 (P42/mnm): density 9640 kg/m³, or 9.64 g/cm³ (298 K).", "Measured on PbO2 (P42/mnm): density 9.37 g/cm³ (298 K).", "Measured on PbO2 (P42/mnm): density 9.4 g/cm³ (298 K).", "Measured on PbO2 (β, tetragonal, P42/mnm): formation enthalpy -276.6 kJ/mol (298 K).", "Measured on PbO2 (tetragonal, P42/mnm): formation enthalpy -277 kJ/mol.", "Measured on PbO2 (plattnerite, P42/mnm): formation enthalpy -277.4 kJ/mol (298.15 K).", "Measured on PbO2 (β, P42/mnm): optical gap 1.7 eV.", "Measured on PbO2 (P42/mnm): volume 13.87 Å³/atom (diffraction).", "Measured on PbO2 (P42/mnm): volume 13.88 Å³/atom (diffraction)."], "notes_on_the_results": {"notes": ["DFT reaches this structure both by itself and after a learned potential has taken the relaxation's first steps. No distortion of lower symmetry was looked for, except any that an order of spins or orbitals brings, so the crystal may be unstable against one.", "Through its 6 O, Pb1 shares edges with 6 Pb, and corners with 2 Pb (Pb–O–Pb 113°). Through its 4 O, Pb2 shares edges with 4 Pb, and corners with 4 Pb (Pb–O–Pb 113 to 128°). Through its 4 O, Pb3 shares edges with 4 Pb, and corners with 2 Pb (Pb–O–Pb 128°).", "The strongest bonds, judged by their lengths, form layers and separate O₂ groups, and the shortest contact between those is O–O at 2.92 Å.", "The crystal lies 147 meV per atom above another structure of this formula, a measured one (COD 9009091) in space group Pbcn. That structure has a formation energy of −1.029 eV per atom and 13.5 Å³ per atom, and is listed with 12 atoms in its primitive cell. On its own mesh of k-points, that structure's gap is 0.1 eV in r²SCAN+rVV10 (a full calculation, which looks between those k-points, may find it up to 1 eV narrower, or closed).", "The band gap is indirect, from a point near k = (0.5, 0.17, 0) to the zone-boundary point k = (0.5, 0, −0.5). The least direct gap lies at a point near k = (0.44, 0.14, −0.01). Here k is in the reciprocal axes of the conventional cell."]}, "run_times": {"relaxation_and_ground_state": ["The learned potential PET-MAD, first guess at the structure, which DFT may not use (18 atoms): 13 s on 4 vCPUs (AMD EPYC).", "r²SCAN+rVV10 single point, 18 runs (spin-polarised): from 5 s (18 atoms, 36 k-points) to 19 s (36 atoms, 30 k-points, light settings) on 16 vCPUs (Intel Xeon), summing to 3.5 min.", "r²SCAN+rVV10 single point, 7 runs (18 atoms, 24 k-points): from 8 s (light settings) to 24 s (spin-polarised) on 4 vCPUs (Intel Xeon), summing to 1.9 min.", "r²SCAN+rVV10 relaxation, 7 runs (18 atoms, spin-polarised): from 13 s (36 k-points, 2 steps) to 75 s (144 k-points, 8 steps) on 16 vCPUs (Intel Xeon), summing to 4.0 min.", "r²SCAN+rVV10 single point (18 atoms, 24 k-points, spin-polarised, light settings): 38 s on 4 vCPUs (Intel Xeon).", "r²SCAN+rVV10 single point (18 atoms, 54 k-points, spin-polarised, light settings): 16 s on 16 vCPUs (Intel Xeon).", "r²SCAN+rVV10 single point with band energies, 4 runs (18 atoms, spin-polarised): from 15 s (24 k-points, bands at 16 k-points) to 60 s (144 k-points, bands at 93 k-points) on 16 vCPUs (Intel Xeon), summing to 2.8 min.", "r²SCAN+rVV10+SOC single point with band energies (18 atoms, 24 k-points, bands at 16 k-points): 30 s on 16 vCPUs (Intel Xeon).", "Together these used 3.2 vCPU-hours."]}}